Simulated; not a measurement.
{"formula": "Ba6Au2O", "space_group": "P2_1/c", "property": "Bader charges", "method": {"name": "r²SCAN, with Bader's analysis of the density", "program": "our DFT code", "known_error": "In our tests on over 100 crystals, our DFT code's and VASP's mean charges of an element differed by 0.01 e in the median, and by about 0.3 e at most, in perchlorates, where our DFT code's match a calculation with all the electrons."}, "notes": ["Sites are numbered by element in the order of the structure's list, and are given only where an element's atoms differ by 0.05 e or more.", "A Bader charge is not an oxidation state: in a salt it's usually smaller, and in an alloy it also counts how the atoms share the space.", "Our own script averages the atoms' charges, and gives any maximum of the density on a bond between two like atoms of a non-metal or metalloid to those atoms.", "Electrons between the atoms, as in an electride, count as an atom's unless the density has a maximum there.", "The values leave out spin–orbit coupling."], "structure": {"cell": {"a": 7.587, "b": 8.41, "c": 13.212, "beta": 124.09}, "sites": [["Ba", "4e", 0.1104, 0.0348, 0.2336], ["Ba", "4e", 0.2196, 0.6973, 0.062], ["Ba", "4e", 0.3634, 0.1622, 0.0608], ["Au", "4e", 0.2946, 0.108, 0.7481], ["O", "2a", 0, 0, 0]], "relaxed_in": "r²SCAN", "starting_structure": "a calculated one from the Alexandria database"}, "values": {"mean_charges_e": {"Ba": 0.89, "Au": -1.92, "O": -1.5}, "charges_of_unlike_sites_e": {"Ba1": 0.91, "Ba2": 0.77, "Ba3": 1.0}, "mean_basin_volumes_Å3": {"Ba": 38.6, "Au": 49.8, "O": 17.6}}, "ground_state": {"method": "r²SCAN", "program": "our DFT code", "energy_above_hull_meV_per_atom": 43, "magnetic_order": "none"}, "run_times": {"this_property": ["Our DFT code, r²SCAN single point with Bader charges (18 atoms, 140 k-points): 52 s on 16 vCPUs (Intel Xeon)."]}}